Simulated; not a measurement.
{"series": "Permittivity and gap: rutile TiO₂ with n times 1 N for O and 1 F for O, in the lowest arrangement found, stress-free", "what_changes": "the share", "about": "These values are gathered from the members' own records, and the series may have further members that aren't given here. A pair of members is compared in the methods that have both. The methods disagree on it if two put it in opposite orders, each by more than any stated margin, and it's otherwise too close to tell if one is within that margin. Signs are counted likewise. A percentage is null where the mean size is within the margin. Agreement between methods doesn't show that they're right.", "quantities": [{"quantity": "1000 over the mean static permittivity", "methods_and_checks": [{"for": ["n = 0"], "about": "DFT in VASP at 0 K, in small ordered cells, from structures that the learned potential PET-MAD proposed. Each functional has its own relaxations. A ferroelectric cell's permittivity is that of one frozen domain. So a dopant or strain that makes it more polar can lower it here, and yet raise it at room temperature, by bringing the Curie point nearer. No such permittivity has a check against measurements. Of the checks against measurements that bear on such cells, r²SCAN+rVV10 passed 1 and missed 2, as the members' records say. Undoped rutile TiO₂ is much too soft here. Its permittivity in r²SCAN+rVV10 is about 270 along a and 440 along c, against a measured 90 and 167 at room temperature, and 115 and 251 at 4 K (Samara and Peercy). So it probably turns polar too readily with strain or dopants. In PBEsol even the stress-free crystal distorts, by its vibration at (½, ½, ¼), which the real one doesn't."}, {"for": ["n = 1 in 16 formula units, Ti₁₆O₃₀NF", "n = 1 in 8 formula units, Ti₈O₁₄NF"], "about": "DFT in VASP at 0 K, in small ordered cells, from structures that the learned potential PET-MAD proposed. Each functional has its own relaxations. A ferroelectric cell's permittivity is that of one frozen domain. So a dopant or strain that makes it more polar can lower it here, and yet raise it at room temperature, by bringing the Curie point nearer. No such permittivity has a check against measurements. Of the checks against measurements that bear on such cells, r²SCAN+rVV10 passed 1 and missed 3, as the members' records say. It missed the check of changes with doping and alloying. A doped cell is one arrangement in one shape of cell, either of which can decide the sign of a change. Undoped rutile TiO₂ is much too soft here. Its permittivity in r²SCAN+rVV10 is about 270 along a and 440 along c, against a measured 90 and 167 at room temperature, and 115 and 251 at 4 K (Samara and Peercy). So it probably turns polar too readily with strain or dopants. In PBEsol even the stress-free crystal distorts, by its vibration at (½, ½, ¼), which the real one doesn't."}], "members": [{"member": "n = 0", "note": "Its own record lists a doubt.", "PBEsol": 2.1, "LDA": 4.1}, {"member": "n = 1 in 16 formula units, Ti₁₆O₃₀NF", "note": "By formal charges, its ions' shifts give a polarisation in µC/cm² of 2.4 in r²SCAN+rVV10, 9.5 in PBEsol and 3.7 in the LDA. Its own record lists a doubt.", "PBEsol": 2.4, "LDA": 4.3}, {"member": "n = 1 in 8 formula units, Ti₈O₁₄NF", "note": "By formal charges, its ions' shifts give a polarisation in µC/cm² of 5.8 in r²SCAN+rVV10, 6.6 in PBEsol and 5.4 in the LDA. Its own record lists a doubt.", "PBEsol": 6.5, "LDA": 9.2}], "agreement": {"margin": 0.3, "all methods": {"on_each_member's_sign": {"agree": 3, "disagree": 0}, "on_each_pair's_order": {"agree": 2, "disagree": 0, "too_close_to_tell": 1}}}}, {"quantity": "the permittivity between fields of ±1 MV/cm along the most polarisable axis", "methods_and_checks": [{"for": ["n = 0"], "about": "DFT in VASP at 0 K, in small ordered cells, from structures that the learned potential PET-MAD proposed. Each functional has its own relaxations. Of the checks against measurements that bear on such cells, r²SCAN+rVV10 passed none and missed 1, as the members' records say."}, {"for": ["n = 1 in 16 formula units, Ti₁₆O₃₀NF", "n = 1 in 8 formula units, Ti₈O₁₄NF"], "about": "DFT in VASP at 0 K, in small ordered cells, from structures that the learned potential PET-MAD proposed. Each functional has its own relaxations. Of the checks against measurements that bear on such cells, r²SCAN+rVV10 passed none and missed 1, as the members' records say. A doped cell is one arrangement in one shape of cell, either of which can decide the sign of a change."}], "members": [{"member": "n = 0", "note": "Its own record lists a doubt.", "PBEsol": 415.0, "LDA": 272.0}, {"member": "n = 1 in 16 formula units, Ti₁₆O₃₀NF", "note": "Its own record lists a doubt.", "PBEsol": 309.0, "LDA": 215.0}, {"member": "n = 1 in 8 formula units, Ti₈O₁₄NF", "note": "Its own record lists a doubt.", "PBEsol": 180.0, "LDA": 133.0}], "agreement": {"margin": 8.2, "all methods": {"on_each_member's_sign": {"agree": 3, "disagree": 0}, "on_each_pair's_order": {"agree": 3, "disagree": 0}}}}, {"quantity": "the gap, in eV", "methods_and_checks": [{"for": ["n = 0"], "about": "DFT in VASP at 0 K, in small ordered cells, from structures that the learned potential PET-MAD proposed. Each functional has its own relaxations, but for the hybrids and any G₀W₀, which are on the r²SCAN+rVV10 structures. Of the checks against measurements that bear on such cells, HSE06 passed 1 and missed none, as the members' records say."}, {"for": ["n = 1 in 16 formula units, Ti₁₆O₃₀NF", "n = 1 in 8 formula units, Ti₈O₁₄NF"], "about": "DFT in VASP at 0 K, in small ordered cells, from structures that the learned potential PET-MAD proposed. Each functional has its own relaxations, but for the hybrids and any G₀W₀, which are on the r²SCAN+rVV10 structures. Of the checks against measurements that bear on such cells, HSE06 passed 1 and missed none, as the members' records say. A doped cell is one arrangement in one shape of cell, either of which can decide the sign of a change."}], "members": [{"member": "n = 0", "note": "Its own record lists a doubt.", "PBEsol": 1.87, "LDA": 1.84, "HSE06": 3.4, "dielectric-dependent hybrid": 3.0, "G₀W₀": 3.56}, {"member": "n = 1 in 16 formula units, Ti₁₆O₃₀NF", "note": "Its own record lists a doubt.", "PBEsol": 1.82, "LDA": 1.74, "HSE06": 3.16, "dielectric-dependent hybrid": 2.87}, {"member": "n = 1 in 8 formula units, Ti₈O₁₄NF", "note": "Its own record lists a doubt.", "PBEsol": 1.8, "LDA": 1.76, "HSE06": 3.2, "dielectric-dependent hybrid": 2.93}], "agreement": {"margin": 0.02, "all methods": {"on_each_member's_sign": {"agree": 3, "disagree": 0}, "on_each_pair's_order": {"agree": 2, "disagree": 0, "too_close_to_tell": 1}}}}]}